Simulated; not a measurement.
{"formula": "Cs2NpIr3O12", "space_group": "R-3m", "property": "orbital make-up of the electronic states", "method": {"name": "r²SCAN, with Löwdin's projections of the states", "program": "our DFT code", "known_error": "In our tests on 61 crystals, our DFT code and VASP agreed within 0.05 eV on a centre and 1 point on a share nine times in ten, but another choice of orbitals often changes a share by 10 to 60% of itself, and typically moves a centre by 0.1 eV, or by 0.3 for an early metal's d and 0.7 for a metal's p."}, "notes": ["Our DFT code projects the states on free atoms' orbitals, made orthogonal by Löwdin's method, and our own script averages over energy, so counts and shares are approximate.", "The remaining notes are on the crystal's structure and ground state.", "A partly filled 5f shell has several states in r²SCAN, and a calculation can end in one that is up to 0.1 eV per atom above the lowest, with another gap and another ranking of the magnetic orders.", "The ground state's moments on neptunium are the spins alone, without the orbital moments that spin–orbit coupling brings. The real moments on neptunium, and their order, may be quite different, or they may vanish.", "r²SCAN puts the filled 5f levels of neptunium too high and the empty ones too low, which can close a gap, and then makes its magnetic order unreliable.", "Without a U, r²SCAN can turn an insulating oxide or halide with moments into a metal.", "The magnetic orders were compared without spin–orbit coupling, which is strong on Ir, and can change which is lowest.", "r²SCAN can give a metal moments that are too large, or that the real one lacks, and can choose the wrong order."], "caution": "The crystal's structure or ground state is in some doubt; see the notes after the results.", "values": {"filled_shells": null, "shares_at_the_fermi_level_percent": null}, "structure": {"cell": {"a": 7.178, "c": 18.605}, "sites": [["Cs", "6c", 0, 0, 0.3824], ["Np", "3a", 0, 0, 0], ["Ir", "9d", 0.5, 0, 0.5], ["O", "18h", 0.1297, 0.8703, 0.1817], ["O", "18h", 0.1356, 0.8644, 0.9365]], "relaxed_in": "r²SCAN", "starting_structure": "a calculated one from the Alexandria database"}, "ground_state": {"method": "r²SCAN", "program": "our DFT code", "energy_above_hull_meV_per_atom": 6, "magnetic_order": "ferrimagnetic"}, "notes_on_the_results": {"notes": ["A run for this analysis departs from the ground state's: a moment differs by 2.05 μB. So one of the two isn't converged, or they are in different states. For that reason its figures, which follow, don't count as the crystal's values. Filled states per atom, of the shells that this analysis covers, with their centre, and in brackets their mean energies around the 10% and the 90% mark: Cs 5p, 5.9 electrons at −7.32 eV (−7.70 to −6.25); Np 6d, 1.6 electrons at −4.46 eV (−7.17 to −2.45); Np 5f, 3.6 electrons at −2.02 eV (−4.60 to −0.54); Ir 5d, 6.2 electrons at −4.76 eV (−7.95 to −0.56); O 2p, 4.7 electrons at −3.78 eV (−7.16 to −1.32). Energies are from the Fermi level, and states are counted down to −12 eV, or −17 for Cs 5p. A shell may have gaps between its marks, and a little weight in a distant band can pull either one far out. The d shell of Np is wide enough to take in part of its neighbours' states, so its count can be too high. In reality the 5f states of Np are much changed by spin–orbit coupling and by correlation, which are left out, so their figures are only a rough guide.", "A run for this analysis departs from the ground state's: a moment differs by 2.05 μB. So one of the two isn't converged, or they are in different states. For that reason its figures, which follow, don't count as the crystal's values. States at the Fermi level, per eV and per atom of each element: Np 6d 0.036, Np 5f 0.224, Ir 5d 0.930 and O 2p 0.216. So the states there are 1% Np 6d, 4% Np 5f, 48% Ir 5d, 44% O 2p and 4% in other orbitals. All the states, of both spins, per eV and atom: 0.326 at the Fermi level. Below it they average 0.333 over 0.3 eV and 0.475 over 1.5 eV, and above it 0.498 and 0.273. Within 1.5 eV of the Fermi level, and averaged over about 0.1 eV, that density is highest (0.79) at −0.60 eV, and stays above half of that from −1.08 to −0.33 eV. Unaveraged, it is under 0.002, as in a gap or a very light band, from about +1.03 to +1.33 eV. The empty d shell of Cs isn't projected on, though those of Ca, Sr and Ba are. So the other atoms' figures take in part of that weight, and can read up to about a fifth higher than they would beside one of those three. In reality the 5f states of Np are much changed by spin–orbit coupling and by correlation, which are left out, so their figures are only a rough guide.", "The remaining notes are on the crystal's structure and ground state.", "In its magnetic order, a distortion strains the crystal by up to 0.2% and shifts atoms by up to 0.03 Å, which is averaged out in the structure that is given.", "Spin–orbit coupling takes the ground state's density of states at the Fermi level from 0.33 to 0.50 per eV per atom. So large a change may come from a sharp peak, and is then unreliable."]}, "run_times": {"this_property": ["Our DFT code, r²SCAN single point with density of states, 2 runs (18 atoms, 11×11×11 k-mesh for the density of states, spin-polarised): 7.1 min (6×6×6 k-mesh) and 9.7 min (9×9×9 k-mesh) on 16 vCPUs (Intel Xeon)."]}}